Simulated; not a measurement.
{"formula": "Ba2ScPt7As3", "space_group": "I-4m2", "property": "relaxed structure and formation energy", "method": {"name": "r²SCAN", "program": "our DFT code", "known_error": "On compounds other than oxides and halides in our tests, it missed measured formation enthalpies by 0.06 eV per atom and volumes by 1.6% on average. Its competing phases and elements may have used any of our builds. Put on one zero, their energies agreed within 0.13 meV per atom in nine of ten, but about one magnetic run in fifty ended in another state."}, "notes": ["A learned potential took the relaxation's first steps, and DFT finished it. No distortion of lower symmetry was looked for, except any that an order of spins or orbitals brings, so the crystal may be unstable against one.", "The values with spin–orbit coupling rest on a further run, with no atom moved. All the others leave it out. In our tests on six compounds, our DFT code and VASP differed by 0.01 eV per atom on average in the coupling's effect on the formation energy.", "The hull is built from a list of measured and predicted phases of these elements, in the same method. Most of those were relaxed by a learned potential and then loosely by DFT, which in a few left the potential's cell as it was.", "In our tests the cohesive energies of 22 transition metals missed by 0.4 eV per atom on average, and a compound carries its elements' errors in proportion.", "The states at the Fermi level are averaged over about 0.1 eV.", "A label such as Pt1 counts that element's sites, in the structure's order.", "Our list of phases has no other structure of this formula, so none was compared."], "structure": {"cell": {"a": 4.265, "c": 28.361}, "sites": [["Ba", "4e", 0, 0, 0.1636], ["Sc", "2a", 0, 0, 0], ["Pt", "2b", 0, 0, 0.5], ["Pt", "4e", 0, 0, 0.2955], ["Pt", "4f", 0, 0.5, 0.0647], ["Pt", "4f", 0, 0.5, 0.5658], ["As", "2c", 0, 0.5, 0.25], ["As", "4e", 0, 0, 0.3857]], "relaxed_in": "r²SCAN", "before_relaxation": {"source": "a calculated one, made by putting other elements into a structure from the Materials Project or the Crystallography Open Database and relaxing it with the learned potential PET-OMat", "space_group": "I-4m2", "cell": {"a": 4.303, "c": 28.565}, "sites": [["Ba", "4e", 0, 0, 0.1635], ["Sc", "2a", 0, 0, 0], ["Pt", "2b", 0, 0, 0.5], ["Pt", "4e", 0, 0, 0.2948], ["Pt", "4f", 0, 0.5, 0.0653], ["Pt", "4f", 0, 0.5, 0.5655], ["As", "2c", 0, 0.5, 0.25], ["As", "4e", 0, 0, 0.3863]]}}, "values": {"formation_energy_eV_per_atom": -0.949, "energy_above_hull_meV_per_atom": 31, "cohesive_energy_eV_per_atom": 5.29, "band_gap_eV": 0.0, "states_at_fermi_level_per_eV_per_atom": 0.38, "unenhanced_sommerfeld_coefficient_mJ_per_K2_per_mol_of_atoms": 0.9, "density_g_per_cm3": 12.3, "volume_Å3_per_atom": 19.84, "magnetic_order": "none", "formation_energy_with_spin_orbit_eV_per_atom": -0.912, "band_gap_with_spin_orbit_eV": 0.0, "states_at_fermi_level_with_spin_orbit_per_eV_per_atom": 0.41, "dimensions_of_bonding": 3, "is_polar": false, "nearest_neighbours_Å": {"Pt–As": 2.49, "Pt–Pt": 2.81, "Sc–Pt": 2.81, "Ba–Pt": 3.23}, "neighbours": {"Ba": "9 Pt at 3.23 to 3.74 Å and 6 As (2 at 3.25 and 4 at 3.32 Å) [BaAs₆ trigonal prism]", "Sc": "12 Pt (4 at 2.81, 4 at 2.83 and 4 at 3.02 Å) [cuboctahedron]", "Pt1": "8 Pt (4 at 2.81 and 4 at 2.83 Å) and 4 Sc at 3.02 Å", "Pt2": "3 As (2 at 2.49 and 1 at 2.56 Å) and 5 Ba (4 at 3.23 and 1 at 3.74 Å) [PtAs₃ trigonal plane]", "Pt3 and Pt4": "2 As at 2.54 to 2.55 Å (113 to 114° apart), 2 Sc at 2.81 to 2.83 Å, 6 Pt at 2.81 to 3.02 Å and 2 Ba at 3.50 to 3.52 Å", "As1": "4 Pt at 2.49 Å and 4 Ba at 3.25 Å", "As2": "5 Pt (2 at 2.54, 2 at 2.55 and 1 at 2.56 Å) and 4 Ba at 3.32 Å"}, "lowest_mixture_of_other_formulas": [{"formula": "ScPt3", "space_group": "Pm-3m", "share_of_atoms": 0.308, "formation_energy_eV_per_atom": -1.119, "structure_is_from": "the Materials Project"}, {"formula": "BaPtAs", "space_group": "P2_13", "share_of_atoms": 0.308, "formation_energy_eV_per_atom": -1.157, "structure_is_from": "the Materials Project"}, {"formula": "BaPt4As6", "space_group": "C2/c", "share_of_atoms": 0.205, "formation_energy_eV_per_atom": -0.776, "structure_is_from": "the Materials Project"}, {"formula": "Ba2Pt8As", "space_group": "Amm2", "share_of_atoms": 0.179, "formation_energy_eV_per_atom": -0.677, "structure_is_by_analogy": true}], "energy_above_that_mixture_meV_per_atom": 31}, "notes_on_the_results": {"notes": ["Through its 6 As, Ba shares faces with 2 Ba, edges with 2 Ba and 9 Pt, and corners with 8 Ba (Ba–As–Ba 125 to 130°) and 10 Pt. Through its 3 As, Pt2 shares edges with 5 Ba, and corners with 2 Ba and 10 Pt (Pt–As–Pt 106 to 123°). Through their 2 As, Pt3 and Pt4 each share edges with 2 Ba, and corners with 4 Ba and 8 Pt (Pt–As–Pt 73 to 123°). That count leaves out Sc.", "The formation energy is relative to bcc Ba, hcp Sc (ferromagnetic in r²SCAN, unlike the real metal; the moments lower that metal by about 40 meV per Sc atom), fcc Pt and black As (not its usual form).", "No lower state came from starting with parallel or opposed spins."]}, "run_times": {"relaxation_and_ground_state": ["The learned potential PET-MAD, first guess at the structure, which DFT may not use (13 atoms): 12 s on 4 vCPUs (AMD EPYC).", "Our DFT code, r²SCAN single point, 9 runs (13 atoms): from 22 s (128 k-points, light settings) to 57 s (400 k-points) on 4 vCPUs (AMD EPYC), summing to 5.9 min.", "Our DFT code, r²SCAN single point, 2 runs (26 atoms, 64 k-points, spin-polarised, light settings): 27 to 34 s each on 16 vCPUs (AMD EPYC).", "Our DFT code, r²SCAN relaxation (13 atoms, 144 k-points, 6 steps): 13 s on 16 vCPUs (AMD EPYC).", "Our DFT code, r²SCAN single point with band energies (13 atoms, 243 k-points, bands at 106 k-points): 26 s on 16 vCPUs (AMD EPYC).", "Our DFT code, r²SCAN single point with density of states (13 atoms, 81 k-points, 648-point k-mesh for the density of states): 16 s on 16 vCPUs (AMD EPYC).", "Our DFT code, r²SCAN+SOC single point with density of states (13 atoms, 81 k-points, 648-point k-mesh for the density of states): 50 s on 16 vCPUs (AMD EPYC).", "Together these used 69 vCPU-minutes."]}}